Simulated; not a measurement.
{"formula": "CsNaHg2I6", "space_group": "R-3", "property": "orbital make-up of the electronic states", "method": {"name": "r²SCAN+rVV10, with Löwdin's projections of the states", "program": "our DFT code", "known_error": "In our tests on 61 crystals, our DFT code and VASP agreed within 0.05 eV on a centre and 1 point on a share nine times in ten, but another choice of orbitals often changes a share by 10 to 60% of itself, and typically moves a centre by 0.1 eV, or by 0.3 for an early metal's d and 0.7 for a metal's p."}, "notes": ["Our DFT code projects the states on free atoms' orbitals, made orthogonal by Löwdin's method, and our own script averages over energy, so counts and shares are approximate.", "A shell's centre is the mean energy of the middle 80% of its filled states, over all its element's atoms, and its marks are the means around their 10% and 90% points. Its count includes its share of the bonds, so a formally empty shell has one too.", "Energies are from the valence-band top, and states are counted down to −17 eV. A shell may have gaps between its marks, so its centre is a mean and needn't be a level. Weight in a distant band can pull a mark far out, and the centre too.", "The shares of the highest filled and the lowest empty state are means over any states that are degenerate with them. Those within 0.3 eV can differ, since a flatter band nearby can outweigh that state.", "The empty d shell of Cs isn't projected on, so the other atoms' shares take in part of that weight.", "These states are calculated without spin–orbit coupling, which would split Cs 5p, Hg 5d and I 5p.", "The remaining notes are on the crystal's structure and ground state.", "The gap of a halide in r²SCAN+rVV10 is typically 25 to 35% too narrow, by our tests.", "With spin–orbit coupling a gap in r²SCAN+rVV10 is usually too narrow, so it needn't be nearer the real one than the gap without."], "caution": "Some of these results are doubtful; see the notes after them.", "structure": {"cell": {"a": 7.83, "c": 27.844}, "sites": [["Cs", "3a", 0, 0, 0], ["Na", "3b", 0, 0, 0.5], ["Hg", "6c", 0, 0, 0.2222], ["I", "18f", 0.0073, 0.3516, 0.7693]], "relaxed_in": "r²SCAN+rVV10", "starting_structure": "a calculated one from the Alexandria database"}, "values": {"filled_shells": {"Cs 5p": {"electrons_per_atom": 6.0, "centre_eV": -7.46, "lower_mark_eV": -7.5, "upper_mark_eV": -7.4}, "Hg 5d": {"electrons_per_atom": 10.0, "centre_eV": -6.05, "lower_mark_eV": -6.2, "upper_mark_eV": -5.5}, "I 5p": {"electrons_per_atom": 5.5, "centre_eV": -1.13, "lower_mark_eV": -2.9, "upper_mark_eV": -0.4}}, "shares_within_0.3_eV_of_the_valence_band_top_percent": {"I 5p": 96, "Hg 5d": 3, "the rest": 1}, "shares_within_0.3_eV_of_the_conduction_band_bottom_percent": {"I 5p": 45, "Hg 5d": 1, "the rest": 54}, "shares_of_the_highest_filled_state_percent": {"I 5p": 96, "Hg 5d": 4, "the rest": 1}, "shares_of_the_lowest_empty_state_percent": {"I 5p": 35, "Hg 5d": 1, "the rest": 64}}, "ground_state": {"method": "r²SCAN+rVV10", "program": "our DFT code", "energy_above_hull_meV_per_atom": 74, "magnetic_order": "none"}, "notes_on_the_results": {"notes": ["The highest energy at which Cs 5p holds most of the states is −7.40 eV, and the next band begins 1.15 eV above that.", "The rest of the states lies in shells that aren't named, such as most elements' outer s, or in no orbital, as between the atoms. At the conduction-band bottom it is so large that the named shells are a poor description. Most metals' empty p shells aren't projected on, so their neighbours' counts and shares take in part of that weight.", "The remaining notes are on the crystal's structure and ground state.", "The crystal's relaxation began in space group R3 with 10 atoms in the primitive cell, and ended within 0.03 Å of the higher symmetry of space group R-3."]}, "run_times": {"this_property": ["Our DFT code, r²SCAN+rVV10 single point with density of states (10 atoms, 4×4×4 k-mesh, 9×9×9 k-mesh for the density of states): 65 s on 16 vCPUs (Intel Xeon)."]}}